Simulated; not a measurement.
{"formula": "HfVAu4", "space_group": "P4/mmm", "property": "electric field gradients and quadrupole couplings", "method": {"name": "r²SCAN", "program": "dft", "known_error": "These runs use the DFT code's usual PAW data, as the ground state did."}, "notes": ["The gradients are for atoms at rest. Vzz is the tensor's principal value of largest size. A coupling is the size of eQVzz/h, for the isotope's tabulated quadrupole moment Q (Stone, IAEA, INDC(NDS)-0833, 2021). A site's number counts its element's sites in the structure's order.", "Spin–orbit coupling is left out, which can move the gradients at and beside Hf and Au. In our tests it moved some heavy elements' by next to nothing, and Bi's in Bi₂Se₃ by over half.", "The gradients are those of the magnetic state, whose order, uneven filling of the orbitals or slight distortion can give a site a gradient or an asymmetry that the structure's symmetry forbids. Where it makes a site's atoms differ, the largest is given. An NQR line leaves out the hyperfine field of that order, which would split it.", "The remaining notes are on the crystal's structure and ground state.", "r²SCAN can give a metal moments that are too large, or that the real one lacks, and can choose the wrong order."], "caution": "Some of these results are doubtful; see the notes after them.", "values": {"sites": {"Hf": {"Vzz_1e21_V_per_m2": -8.0, "asymmetry": 0.02, "isotope": "177Hf", "quadrupole_coupling_size_MHz": 652, "highest_NQR_line_MHz": 140}, "V": {"Vzz_1e21_V_per_m2": 1.48, "asymmetry": 0.42, "isotope": "51V", "quadrupole_coupling_size_MHz": 1.86, "highest_NQR_line_MHz": 0.392}, "Au1": {"Vzz_1e21_V_per_m2": -16.0, "asymmetry": 0.02, "Vzz_axis": "along c (along its bonds to Au and Hf)", "isotope": "197Au", "quadrupole_coupling_size_MHz": 211, "highest_NQR_line_MHz": 106}, "Au2": {"Vzz_1e21_V_per_m2": -6.89, "asymmetry": 0.17, "Vzz_axis": "along c (along its bonds to Au and V)", "isotope": "197Au", "quadrupole_coupling_size_MHz": 91.2, "highest_NQR_line_MHz": 45.8}}}, "structure": {"cell": {"a": 3.503, "c": 8.607}, "sites": [["Hf", "1a", 0, 0, 0], ["V", "1d", 0.5, 0.5, 0.5], ["Au", "2g", 0, 0, 0.3389], ["Au", "2h", 0.5, 0.5, 0.1696]], "relaxed_in": "r²SCAN", "starting_structure": "a calculated one from the Open Quantum Materials Database"}, "ground_state": {"method": "r²SCAN", "program": "dft", "energy_above_hull_meV_per_atom": 8, "magnetic_order": "antiferromagnetic"}, "notes_on_the_results": {"notes": ["By Löwdin's projections in the DFT code, Au1's d orbitals hold 9.65 electrons, and dxy + dx²−y² − (dxz + dyz)/2 − dz² is +0.06, with z along the axis of Vzz; Au2's d orbitals hold 9.55 electrons, and dxy + dx²−y² − (dxz + dyz)/2 − dz² is +0.02, with z along the axis of Vzz. These counts move charge from anions to cations, so they compare only between sites with like neighbours, and to about 0.03 electron. A positive imbalance makes Vzz more positive, but uneven p orbitals, which aren't counted, often outweigh it.", "The gradient at Au1 and Au2 is less sure than the known error says. Those of linear gold(I) were 11 to 38% too small, and those of square-planar gold(III) up to 1.9 mm/s off, most of all where the measured one is near zero.", "At Hf and V, a coarser mesh of k-points may change the gradient by up to a quarter, or by 0.04 × 10²¹ V/m² where it is small.", "The remaining notes are on the crystal's structure and ground state.", "In its magnetic order, a distortion strains the crystal by up to 0.9%, which is averaged out in the structure that is given."]}, "run_times": {"this_property": ["r²SCAN single point with electric field gradients (12 atoms, 900 k-points, spin-polarised): 98 s on 16 vCPUs (Intel Xeon).", "r²SCAN single point with electric field gradients on a coarser k-mesh as a check (12 atoms, 400 k-points, spin-polarised): 86 s on 16 vCPUs (Intel Xeon).", "r²SCAN single point (12 atoms, 400 k-points, spin-polarised): 27 s on 16 vCPUs (AMD EPYC).", "Together these used 56 vCPU-minutes."]}}